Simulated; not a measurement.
{"formula": "C16H14BaO8", "space_group": "C2/c", "property": "effective masses", "method": {"name": "r²SCAN+rVV10 without spin–orbit coupling or phonons, as the bare bands' conductivity masses, averaged over each edge's carriers at 300 K", "program": "The DFT code and BoltzTraP2 26.3.1"}, "notes": ["A carrier's mass is the harmonic mean over directions.", "The distance to the next band is the least at one k-point, among the states within 0.1 eV of the edge.", "A density-of-states mass gives the effective density of states at 300 K, and can lie under the conductivity mass where a band isn't parabolic.", "Coordinates of k are in the reciprocal axes of the conventional cell.", "The remaining notes are on the crystal's structure and ground state.", "The gap in r²SCAN+rVV10 is typically 20 to 30% too narrow, by our tests."], "caution": "Some of these results are doubtful; see the notes after them.", "values": {"electron_mass_mₑ": 16, "electron_masses_by_direction_mₑ": {"at 2° from the normal to the bc plane": 14, "across that direction": 17}, "electron_density_of_states_mass_mₑ": 10, "effective_density_of_conduction_states_at_300_K_per_cm3": 8.5e+20, "conduction_bottom_at": "near k = (0.92, 0, 0.17)", "distance_to_the_next_conduction_band_eV": 0.0, "hole_mass_mₑ": 16, "hole_masses_by_direction_mₑ": {"along a": 11, "along b": 15, "normal to the ab plane": 34}, "hole_density_of_states_mass_mₑ": 16, "effective_density_of_valence_states_at_300_K_per_cm3": 1.6e+21, "valence_top_at": "zone-boundary point k = (0.5, 0.5, 0)", "distance_to_the_next_valence_band_eV": 0.0}, "structure": {"cell": {"a": 17.111, "b": 11.574, "c": 8.37, "beta": 100.66}, "sites": [["Ba", "4e", 0, 0.0698, 0.25], ["H", "8f", 0.034, 0.3216, 0.0388], ["H", "8f", 0.0759, 0.4734, 0.5835], ["H", "8f", 0.0955, 0.1891, 0.569], ["H", "8f", 0.1352, 0.2354, 0.4264], ["H", "8f", 0.1953, 0.4024, 0.4863], ["H", "8f", 0.2423, 0.1533, 0.7901], ["H", "8f", 0.2291, 0.0351, 0.1622], ["C", "8f", 0.0858, 0.3538, -0.0046], ["C", "8f", 0.0991, 0.1568, 0.8812], ["C", "8f", 0.1091, 0.4686, 0.0192], ["C", "8f", 0.1276, 0.279, 0.9112], ["C", "8f", 0.1756, 0.5094, 0.9628], ["C", "8f", 0.1937, 0.3211, 0.8509], ["C", "8f", 0.2177, 0.4359, 0.8793], ["C", "8f", 0.2434, 0.2469, 0.7678], ["O", "8f", 0.0694, 0.1059, 0.9886], ["O", "8f", 0.0844, 0.2258, 0.4611], ["O", "8f", 0.1052, 0.1109, 0.7466], ["O", "8f", 0.2141, 0.2127, 0.3203]], "relaxed_in": "r²SCAN+rVV10", "starting_structure": "a measured one from the Crystallography Open Database"}, "ground_state": {"method": "r²SCAN+rVV10", "program": "dft", "energy_above_hull_meV_per_atom": 186, "magnetic_order": "none"}, "notes_on_the_results": {"notes": ["HSE06 puts the valence top at zone-boundary point k = (0, 0, 0.5), so the holes' masses may differ from these.", "The remaining notes are on the crystal's structure and ground state.", "Its volume ends 9% smaller and its cell's a ends 7% shorter than in the measured structure from which it began. The calculation leaves out thermal and zero-point expansion."], "on_the_method": {"known_error": "We have no test on bands as narrow as its electrons' and holes', whose masses depend strongly on the functional, and whose real carriers often hop as small polarons."}}, "run_times": {"this_property": ["r²SCAN+rVV10 single point with band energies, 6 runs (78 atoms, 12 k-points): from 11 s (bands at 2 k-points) to 1.7 min (bands at 320 k-points) on 16 vCPUs (AMD EPYC), summing to 5.4 min.", "BoltzTraP2, band interpolation and Boltzmann transport (78 atoms, 14 bands, 281 irreducible k-points): 4 s on 4 vCPUs (Intel Xeon).", "Together these used 86 vCPU-minutes."]}}